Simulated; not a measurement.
{"formula": "VSn2", "space_group": "P6_222", "property": "orbital make-up of the electronic states", "method": {"name": "r²SCAN, with Löwdin's projections of the states", "program": "our DFT code", "known_error": "In our tests on 61 crystals, our DFT code and VASP agreed within 0.05 eV on a centre and 1 point on a share nine times in ten, but another choice of orbitals often changes a share by 10 to 60% of itself, and typically moves a centre by 0.1 eV, or by 0.3 for an early metal's d and 0.7 for a metal's p."}, "notes": ["Our DFT code projects the states on free atoms' orbitals, made orthogonal by Löwdin's method, and our own script averages over energy, so counts and shares are approximate.", "A shell's centre is the mean energy of the middle 80% of its filled states, over all its element's atoms, and its marks are the means around their 10% and 90% points. Its count includes its share of the bonds, so a formally empty shell has one too.", "Energies are from the Fermi level, and states are counted down to −17 eV. A shell may have gaps between its marks, so its centre is a mean and needn't be a level. Weight in a distant band can pull a mark far out, and the centre too.", "Densities of states are of both spins, and are converged to about 5%, except beside narrow peaks and in dips. Those at the Fermi level are averaged over about 0.1 eV, so beside a steep edge they take in its tail.", "The rest of the states lies in shells that aren't named, such as most elements' outer s, or in no orbital, as between the atoms. Most metals' empty p shells aren't projected on, so their neighbours' counts and shares take in part of that weight.", "These states are calculated without spin–orbit coupling, which would split Sn 5p.", "The remaining notes are on the crystal's structure and ground state.", "r²SCAN puts grey tin, the reference for Sn, about 0.1 eV per atom too far below white tin, the metal (against the real difference in Mehl et al., arXiv:2010.07168). So a metal's formation energy can be about 0.1 eV too high for each Sn atom, as our fit to measured intermetallics also finds, with a wide scatter. That changes its energy above the hull only where elemental Sn is a competing phase.", "A non-collinear magnetic order, of which none was calculated, may be lower.", "r²SCAN can give a metal moments that are too large, or that the real one lacks, and can choose the wrong order.", "r²SCAN's large moments on V made several metals' volumes over 5% too large in our tests."], "structure": {"cell": {"a": 5.349, "c": 7.52}, "sites": [["V", "3c", 0.5, 0, 0], ["Sn", "6i", 0.1674, 0.3348, 0]], "relaxed_in": "r²SCAN", "starting_structure": "a guess, made by putting other elements into a known structure and scaling its cell"}, "values": {"filled_shells": {"V 3d": {"electrons_per_atom": 4.0, "centre_eV": -1.51, "lower_mark_eV": -3.7, "upper_mark_eV": -0.4}, "Sn 5s": {"electrons_per_atom": 1.5, "centre_eV": -7.54, "lower_mark_eV": -10.9, "upper_mark_eV": -2.6}, "Sn 5p": {"electrons_per_atom": 2.7, "centre_eV": -3.86, "lower_mark_eV": -8.8, "upper_mark_eV": -1.2}}, "states_at_the_fermi_level_per_eV_per_atom": 0.73, "mean_states_per_eV_per_atom_in_ranges_from_the_fermi_level": {"−1.5 to 0 eV": 0.68, "−0.3 to 0 eV": 0.45, "0 to 0.3 eV": 0.79, "0 to 1.5 eV": 0.71}, "shares_at_the_fermi_level_percent": {"V 3d": 72, "Sn 5p": 16, "Sn 5s": 8, "the rest": 3}, "states_at_the_fermi_level_per_eV_per_atom_of_its_element": {"V 3d": 1.58, "Sn 5s": 0.092, "Sn 5p": 0.17}}, "ground_state": {"method": "r²SCAN", "program": "our DFT code", "energy_above_hull_meV_per_atom": 225, "magnetic_order": "antiferromagnetic"}, "notes_on_the_results": {"notes": ["Within 1.5 eV of the Fermi level the density of states, per eV and atom and averaged over about 0.1 eV, is highest (1.32) at the lower end of that range. Within 1.5 eV of the Fermi level it is lowest (0.32) at −0.25 eV.", "The remaining notes are on the crystal's structure and ground state.", "Another structure of this formula, one built by analogy in space group I4/mcm, lies 221 meV per atom below the crystal.", "Another structure of this formula, a measured one (COD 1528218) in space group Fddd, lies 187 meV per atom below the crystal."]}, "run_times": {"this_property": ["Our DFT code, r²SCAN single point with density of states (18 atoms, 192 k-points, 980-point k-mesh for the density of states, spin-polarised): 71 s on 16 vCPUs (AMD EPYC)."]}}